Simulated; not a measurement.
{"formula": "CdBiSb", "space_group": "P1", "property": "plasma frequency and Fermi velocity", "method": {"name": "r²SCAN+rVV10", "program": "The DFT code and BoltzTraP2 26.3.1", "known_error": "In our tests on 28 metals, its plasma frequencies missed the measured ones by 13% in the median and were mostly too high, most of all in the magnets Fe and FeSn, at 1.7 and 2.6 times the measured."}, "notes": ["BoltzTraP2 interpolated the bands from 1838 irreducible k-points. The sums over the Fermi surface are at 300 K, without spin–orbit coupling. The plasma frequency is Drude's, unscreened. All electrons are taken to have one mean free path λ, which isn't calculated. Correlations that make electrons heavier are left out."], "caution": "The crystal's structure or ground state is in some doubt; see the notes after the results.", "structure": {"cell": {"a": 4.459, "b": 6.321, "c": 6.393, "alpha": 81.84, "beta": 74.68, "gamma": 74.43}, "sites": [["Cd", "1a", 0, 0, 0], ["Cd", "1a", 0.0344, 0.6888, 0.653], ["Bi", "1a", 0.5306, 0.4385, 0.9033], ["Bi", "1a", 0.9931, 0.3468, 0.3372], ["Sb", "1a", 0.5031, 0.0773, 0.6016], ["Sb", "1a", 0.4957, 0.7832, 0.2471]], "relaxed_in": "r²SCAN+rVV10", "starting_structure": "a calculated one from the Alexandria database"}, "values": {"plasma_frequency_eV": 5.38, "rms_fermi_velocity_1e5_m_per_s": 8.8, "resistivity_times_mean_free_path_1e-16_ohm_m2": 16.0, "lowest_plasma_frequency_eV": 4.78, "highest_plasma_frequency_eV": 6.17, "resistivity_times_mean_free_path_along_best_axis_1e-16_ohm_m2": 13.0, "resistivity_times_mean_free_path_along_worst_axis_1e-16_ohm_m2": 19.5}, "ground_state": {"method": "r²SCAN+rVV10", "program": "dft", "energy_above_hull_meV_per_atom": 110, "magnetic_order": "none"}, "notes_on_the_results": {"notes": ["The plasma frequency is 6.17 eV at 12° from [011], 5.10 at 20° from a and 4.78 at 12° from [1−11], with a root mean square of 5.38. On their own k-mesh, these sums have 0.40 states per eV and atom at the Fermi level.", "The resistivity times λ is 13.0 × 10⁻¹⁶ Ω m² at 13° from [011], 16.9 at 15° from a and 19.5 at 13° from [01−1], with a harmonic mean of 16.0.", "The remaining notes are on the crystal's structure and ground state.", "Started from a learned potential's guess instead, DFT relaxes the crystal into another form, with space group P1 and 30.38 Å³ per atom, which is 6 meV per atom lower, and which the energy above the hull doesn't count."]}, "run_times": {"this_property": ["r²SCAN+rVV10 single point with band energies, 5 runs (6 atoms, 324 k-points): from 14 s (bands at 244 k-points) to 62 s (bands at 1,838 k-points) on 16 vCPUs (AMD EPYC), summing to 2.3 min.", "BoltzTraP2, band interpolation and Boltzmann transport, 3 runs (6 atoms): from 10 s (4 bands, 244 irreducible k-points) to 25 s (5 bands, 1,838 irreducible k-points) on 4 vCPUs (AMD EPYC), summing to 47 s.", "Together these used 40 vCPU-minutes."]}}